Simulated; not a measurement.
{"material": "GaN with B on 4.17% of the cation sites, stress-free", "wanted": "its permittivity, stiffness and piezoelectric constants", "series": ["GaN with 2 X on cation sites, in a cell of 48 formula units, stress-free: the element X changes", "Wurtzites with 2 B on cation sites, in a cell of 48 formula units, stress-free: the host changes", "GaN with n B on cation sites, in a cell of 48 formula units, stress-free: the number n changes"], "method": "Plane-wave PAW DFT in our DFT code, at 0 K, in a neutral periodic cell of 48 formula units, Ga46B2N48, with a smooth cutoff centred at 570 eV (510 in HSE06). Structures were searched with the learned potential PET-MAD, and relaxed on the forces of r²SCAN+rVV10. The cations are in one fixed quasi-random arrangement. The cell's a and c are relaxed, and it keeps its hexagonal shape. Values in r²SCAN, PBEsol, LDA and HSE06 are each relaxed again in that functional, on its own lattice. Gaps are between the last filled and the first empty level on four k-points that include Γ, after a search for lower electronic states. Optical permittivities and Born charges are by perturbation theory, on k-points that our DFT code refines. The ions' harmonic response, the stiffness and the Berry phases are by finite differences on a shifted 2×2×2 k-mesh, and in HSE06 on those four points.", "definitions": "Permittivities are relative and at fixed strain, stiffnesses are at fixed field, and piezoelectric constants are the proper ones. All are those of one domain, with no part from moving walls, hopping defects or a change of phase. Axis 3 is c, from a cation to the anion that it bonds along c, and the tensors are averaged about it. d33f = e33/C33 and e31f = e31 − e33·C13/C33 are a clamped film's, kt² = e33²/(e33² + ε₀·ε33·C33), and the sound speed is the longitudinal one at open circuit. The effective polar frequency is that at which one vibration with all the Born charges' strength would give the ions' part of the permittivity. The shifts are means along axis 3, for a field or a strain along it, and linearity is tested only there. Coordinations are Hoppe's effective ones.", "known_errors": ["Mean errors of r²SCAN+rVV10 against measurements at room temperature, with marks that were set beforehand: undoped wurtzites' stiffness, 5% on 15 values (mark 10%); undoped wurtzites' piezoelectric constants, 17% on 6 values (mark 20%); undoped wurtzites' static permittivity, 8% on 5 values (mark 15%); d33 in wurtzite alloys other than AlScN, 57% on 4 values (mark 30%), which misses; their gain in d33, 37% on 6 changes with doping (mark 50%); wurtzites' optical permittivity, 12% on 11 values (mark 10%) and 37% on 5 changes with doping (mark 50%), which misses.", "For GaN alone, the sizes were off by these amounts: static permittivity +0 to +1% (2 values); stiffness −2 to +5% (5 values); optical permittivity +1% (1 value).", "Most alloys' measured values are films' or resonators', and laboratories differ by up to about half, so that error may not all be the method's. Strained films, GaN's piezoelectric constants and hosts other than AlN, GaN and ZnO weren't checked against measurements.", "Against denser k-meshes, in three alloys, the semilocal permittivities, stiffnesses and e33 moved by 0.2% at most, and the shears' e by under 2%.", "In 8 polar cells VASP, along our DFT code's patterns of shifts, differed on average by 12.6% in the ions' part of ε33, 1.2% in e33 and 0.3% in C33.", "In 12 nitride alloys, the standard deviation between two or three quasi-random arrangements was 0 to 8% in e33, 1 to 12% in d33f and 0 to 5% in ε33."], "phases": {"wurtzite": {"static_permittivity_33": {"r²SCAN+rVV10": 10.64, "r²SCAN": 10.73, "PBEsol": 11.25, "LDA": 10.76, "HSE06": 10.36}, "static_permittivity_11": {"r²SCAN+rVV10": 9.67, "r²SCAN": 9.74, "PBEsol": 10.2, "LDA": 9.79, "HSE06": 9.38}, "optical_permittivity_33": {"r²SCAN+rVV10": 5.55, "r²SCAN": 5.54, "PBEsol": 6.02, "LDA": 5.82, "HSE06": 5.23}, "optical_permittivity_11": {"r²SCAN+rVV10": 5.38, "r²SCAN": 5.37, "PBEsol": 5.83, "LDA": 5.64, "HSE06": 5.09}, "e33_C_per_m2": {"r²SCAN+rVV10": 0.74, "r²SCAN": 0.67, "PBEsol": 0.71, "LDA": 0.78, "HSE06": 0.73}, "e31_C_per_m2": {"r²SCAN+rVV10": -0.42, "r²SCAN": -0.38, "PBEsol": -0.41, "LDA": -0.45, "HSE06": -0.4}, "e15_C_per_m2": {"r²SCAN+rVV10": -0.28, "r²SCAN": -0.25, "PBEsol": -0.27, "LDA": -0.3, "HSE06": -0.27}, "d33_pm_per_V": {"r²SCAN+rVV10": 2.4, "r²SCAN": 2.2, "PBEsol": 2.5, "LDA": 2.5, "HSE06": 2.4}, "d31_pm_per_V": {"r²SCAN+rVV10": -1.3, "r²SCAN": -1.2, "PBEsol": -1.3, "LDA": -1.4, "HSE06": -1.2}, "d15_pm_per_V": {"r²SCAN+rVV10": -2.8, "r²SCAN": -2.5, "PBEsol": -2.9, "LDA": -3.0, "HSE06": -2.6}, "d33f_pm_per_V": {"r²SCAN+rVV10": 1.78, "r²SCAN": 1.65, "PBEsol": 1.81, "LDA": 1.85, "HSE06": 1.77}, "e31f_C_per_m2": {"r²SCAN+rVV10": -0.6, "r²SCAN": -0.54, "PBEsol": -0.59, "LDA": -0.64, "HSE06": -0.58}, "thickness_coupling_kt2_percent": {"r²SCAN+rVV10": 1.4, "r²SCAN": 1.2, "PBEsol": 1.3, "LDA": 1.5, "HSE06": 1.4}, "C33_GPa": {"r²SCAN+rVV10": 414, "r²SCAN": 409, "PBEsol": 392, "LDA": 420, "HSE06": 412}, "C11_GPa": {"r²SCAN+rVV10": 374, "r²SCAN": 370, "PBEsol": 353, "LDA": 376, "HSE06": 377}, "C12_GPa": {"r²SCAN+rVV10": 138, "r²SCAN": 134, "PBEsol": 130, "LDA": 140, "HSE06": 135}, "C13_GPa": {"r²SCAN+rVV10": 100, "r²SCAN": 97, "PBEsol": 95, "LDA": 102, "HSE06": 99}, "C44_GPa": {"r²SCAN+rVV10": 100, "r²SCAN": 101, "PBEsol": 95, "LDA": 100, "HSE06": 104}, "sound_speed_along_c_km_per_s": {"r²SCAN+rVV10": 8.29, "r²SCAN": 8.25, "PBEsol": 8.08, "LDA": 8.26, "HSE06": 8.29}, "gap_eV": {"r²SCAN+rVV10": 2.47, "r²SCAN": 2.47, "PBEsol": 1.99, "LDA": 2.23, "HSE06": 3.34}, "lattice_constants_A": {"r²SCAN+rVV10": [3.151, 5.134], "r²SCAN": [3.158, 5.144], "PBEsol": [3.156, 5.144], "LDA": [3.127, 5.1], "HSE06": [3.158, 5.136]}, "what_explains_them_in_r²SCAN+rVV10": {"c_over_a": 1.629, "mean_u": 0.3766, "least_and_most_buckling_of_a_column_A": [0.6, 0.78], "volume_per_cation_site_A3": 22.07, "density_g_per_cm3": 6.116, "by_element": {"Ga": {"coordination": 4.0, "bond_A": 1.941, "bader_charge_e": 1.67, "born_charge_11_33_e": [2.63, 2.76], "shift_against_N_pm_per_MV_per_cm": 0.23, "shift_against_N_pm_per_percent_of_strain": 0.84}, "B": {"coordination": 4.0, "bond_A": 1.656, "bader_charge_e": 2.2, "born_charge_11_33_e": [2.4, 2.41], "shift_against_N_pm_per_MV_per_cm": 0.2, "shift_against_N_pm_per_percent_of_strain": -0.23}, "N": {"coordination": 3.8, "bond_A": 1.916, "bader_charge_e": -1.69, "born_charge_11_33_e": [-2.62, -2.75]}}, "effective_polar_frequency_11_33_per_cm": [562, 541], "ions'_part_of_the_permittivity_33": {"linear": 5.1, "between fields of ±1 MV/cm": 5.1}, "with_the_ions_clamped": {"e33_C_per_m2": -0.86, "C33_GPa": 479}, "ions'_part_of_e33_C_per_m2": {"linear": 1.6, "between strains of ±0.5%": 1.6}}}}, "changes": {"from": "GaN, stress-free", "the wurtzite phase's static permittivity along c": {"r²SCAN+rVV10": 0.1, "r²SCAN": 0.1, "PBEsol": 0.06, "LDA": 0.06, "HSE06": 0.08, "methods_agree_on_the_sign": "yes"}, "the wurtzite phase's e33, in C/m²": {"r²SCAN+rVV10": -0.05, "r²SCAN": -0.06, "PBEsol": -0.04, "LDA": -0.03, "HSE06": -0.04, "methods_agree_on_the_sign": "yes"}, "the wurtzite phase's d33 with its plane clamped, in pm/V": {"r²SCAN+rVV10": -0.18, "r²SCAN": -0.17, "PBEsol": -0.15, "LDA": -0.13, "HSE06": -0.15, "methods_agree_on_the_sign": "yes"}, "the wurtzite phase's thickness coupling kt², in %": {"r²SCAN+rVV10": -0.2, "r²SCAN": -0.2, "PBEsol": -0.2, "LDA": -0.2, "HSE06": -0.2, "methods_agree_on_the_sign": "yes"}, "the wurtzite phase's C33, in GPa": {"r²SCAN+rVV10": 10, "r²SCAN": 10, "PBEsol": 10, "LDA": 11, "HSE06": 11, "methods_agree_on_the_sign": "yes"}}, "r²SCAN+rVV10_structure_of_the_wurtzite_phase": {"cell_A": [[9.452, 0.0, 0.0], [0.0, 10.914, 0.0], [0.0, 0.0, 10.268]], "fractional_positions": {"Ga": "0.0005 0.9983 0.0003; 0.1684 0.2477 0.0004; 0.9973 0.1661 0.2496; 0.1674 0.4143 0.2507; 0.0044 0.0003 0.5000; 0.1693 0.2422 0.5001; 0.9992 0.1665 0.7511; 0.1669 0.4154 0.7503; 0.0006 0.5003 0.0003; 0.1671 0.7522 0.0001; 0.9959 0.6668 0.2505; 0.1713 0.9189 0.2558; 0.0029 0.5006 0.5006; 0.1720 0.7553 0.5003; 0.9993 0.6680 0.7501; 0.1699 0.9187 0.7430; 0.3344 0.9989 0.9981; 0.4990 0.2498 0.0002; 0.3359 0.1608 0.2552; 0.5017 0.4222 0.2507; 0.4976 0.2440 0.5003; 0.3339 0.1629 0.7435; 0.5015 0.4171 0.7501; 0.3333 0.5000 0.9999; 0.5041 0.7496 0.0051; 0.3385 0.6658 0.2497; 0.5006 0.9139 0.2555; 0.3332 0.4988 0.5012; 0.4980 0.7536 0.4932; 0.3350 0.6673 0.7506; 0.4972 0.9165 0.7423; 0.6652 0.9990 0.9995; 0.8325 0.2517 0.0006; 0.6666 0.1677 0.2501; 0.8306 0.4245 0.2509; 0.6613 0.0010 0.5005; 0.8332 0.2518 0.5004; 0.6669 0.1667 0.7508; 0.8317 0.4189 0.7498; 0.6660 0.5053 0.0060; 0.8287 0.7474 0.0058; 0.8281 0.9112 0.2506; 0.6641 0.5037 0.4933; 0.8303 0.7483 0.4935; 0.6661 0.6672 0.7481; 0.8329 0.9147 0.7499", "B": "0.3339 0.9998 0.5001; 0.6655 0.6679 0.2513", "N": "0.9985 0.9956 0.1908; 0.1690 0.2458 0.1903; 0.9985 0.1665 0.4378; 0.1686 0.4115 0.4395; 0.9990 0.9998 0.6884; 0.1663 0.2486 0.6883; 0.9991 0.1663 0.9403; 0.1668 0.4153 0.9391; 0.0016 0.5001 0.1889; 0.1672 0.7518 0.1904; 0.0039 0.6698 0.4387; 0.1900 0.9288 0.4472; 0.0006 0.5005 0.6894; 0.1675 0.7499 0.6888; 0.9987 0.6683 0.9407; 0.1680 0.9180 0.9333; 0.3369 0.9964 0.1851; 0.4993 0.2526 0.1903; 0.3341 0.1419 0.4468; 0.4979 0.4127 0.4387; 0.3340 0.9996 0.6619; 0.5004 0.2501 0.6885; 0.3343 0.1647 0.9338; 0.5022 0.4176 0.9404; 0.3324 0.4998 0.1880; 0.5227 0.7406 0.1982; 0.3330 0.6652 0.4375; 0.4775 0.9283 0.4463; 0.3335 0.4999 0.6899; 0.5009 0.7491 0.6825; 0.3353 0.6681 0.9408; 0.4993 0.9149 0.9340; 0.6647 0.9999 0.1894; 0.8313 0.2552 0.1892; 0.6675 0.1670 0.4383; 0.8338 0.4196 0.4388; 0.6669 0.0000 0.6887; 0.8332 0.2513 0.6894; 0.6666 0.1664 0.9395; 0.8309 0.4192 0.9401; 0.6654 0.5249 0.1981; 0.8099 0.7378 0.1976; 0.6635 0.6697 0.4127; 0.8325 0.9174 0.4389; 0.6659 0.5019 0.6833; 0.8321 0.7489 0.6835; 0.6659 0.6672 0.9350; 0.8329 0.9141 0.9404"}}, "run_times": ["one phase's search with PET-MAD, and its r²SCAN+rVV10 relaxations in our DFT code (96 atoms): 129 s on 4 vCPUs (AMD EPYC).", "one phase's search with PET-MAD, and its r²SCAN+rVV10 relaxations in our DFT code (96 atoms): 105 s on 8 vCPUs (AMD EPYC).", "r²SCAN+rVV10 relaxations and responses to fields and strains, for 1 phase, in our DFT code (96 atoms): 105 s on one H200.", "the phases relaxed again in r²SCAN, in our DFT code, with steps from PET-MAD (96 atoms): 78 s on 4 vCPUs (AMD EPYC).", "r²SCAN relaxations and responses to fields and strains, for 1 phase, in our DFT code (96 atoms): 71 s on one H100.", "the phases relaxed again in PBEsol, in our DFT code, with steps from PET-MAD (96 atoms): 49 s on 4 vCPUs (AMD EPYC).", "PBEsol relaxations and responses to fields and strains, for 1 phase, in our DFT code (96 atoms): 65 s on one H200.", "the phases relaxed again in LDA, in our DFT code, with steps from PET-MAD (96 atoms): 59 s on 4 vCPUs (AMD EPYC).", "LDA relaxations and responses to fields and strains, for 1 phase, in our DFT code (96 atoms): 54 s on one H200.", "HSE06 relaxations and responses to fields and strains, for 1 phase, in our DFT code (96 atoms): 201 s on one H200."]}